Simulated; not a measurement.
{"material": "amorphous SiO₂/largely crystalline HfO₂ with an oxide layer of 75% La and 25% Ac", "family": "dipole layers between amorphous silica and largely crystalline hafnia", "design": {"dopant": "Ac", "codopant": "La", "share": 75}, "added_cations_1e14_per_cm2": {"Ac": 1.81, "La": 5.44}, "method": "Learned potentials made this structure. NEP89 quenched the two films, and PET-MAD relaxed them, and then, with every mass set to 25 u, melted the middle of the stack at 5000 K, held it at 3200 K for 4.5 ps, cooled it to 1400 K in 9 ps and then to 100 K, and relaxed it. r²SCAN at 500 eV (PAW, Γ point, dipole correction) then relaxed it for up to 12 steps, towards 0.12 eV/Å. Atoms tagged 0 stayed where the potentials put them, and those tagged 2 moved as one body. The undoped stacks' and crystalline oxides' values were calculated beforehand in the DFT code, with the same PAW files. A threshold shift is the vacuum step of a blank, which is the same stack with a layer of HfO₂, less this stack's.", "check_against_measurements": "This method missed its check: for six elements, differences between mean shifts were 0.32 V off, where 0.25 was allowed and predicting no change gives 0.44. That supports a large change's direction, and not its size. The other quantities are unchecked. No measured shift was compared for Ac.", "limits": "There is no silicon channel, gate metal or fixed charge, and the layer was put at the interface by hand. The potentials have no explicit long-range electrostatics. PET-MAD's energies favour large dipoles more than r²SCAN's do, so it probably exaggerates differences between layers. The slab's free faces can set its gap. The melt's height is fixed by an assumed volume for each oxide, which the added thickness mostly repeats.", "note": "This is one small glass. Its step scatters from glass to glass by 0.6 to 1.2 V, depending on the layer, so only the mean of many is a prediction. A state's shares are as the DFT code divides it among the atoms, and another division would give other shares.", "zero_of_the_shifts": "The blank only adds HfO₂ to HfO₂, which should shift nothing, yet its vacuum step lies 0.26 ± 0.05 V from that of the stack with no layer, for an unknown cause. So the zero of these shifts is unsure by about that much, and those from the blank were mostly more negative than the measured ones.", "threshold_shift_of_all_cells_V": {"mean": -0.598, "standard_error": 0.068, "cells": 128, "mean_from_the_stack_with_no_layer": -0.333}, "r2SCAN": {"vacuum_step_hafnia_less_silica_eV": -1.817, "slab_gap_eV": 3.688, "highest_filled_state_shares": {"O": 0.94, "Si": 0.03, "Hf": 0.0, "La": 0.0, "Ac": 0.02}, "lowest_empty_state_shares": {"O": 0.4, "Si": 0.0, "Hf": 0.6, "La": 0.0, "Ac": 0.0}, "threshold_shift_V": -0.005, "largest_force_left_eV_per_angstrom": 0.07, "dopants": {"Ac": {"effective_coordination_number": 5.42, "oxygen_bond_angstrom": 2.525, "share_of_its_oxygens_on_Si": 0.42, "share_of_its_oxygens_on_Hf": 0.67}, "La": {"effective_coordination_number": 5.28, "oxygen_bond_angstrom": 2.415, "share_of_its_oxygens_on_Si": 0.37, "share_of_its_oxygens_on_Hf": 0.63}}, "Si_O_Si_bridges": 42, "oxygens_on_one_Si": 12, "O_O_bonds": 0}, "structure_from_the_learned_potentials": {"cell_angstrom": [10.5, 10.5, 29.0], "elements": "O O Si O O O O O O Si Si Si Si O O Si O Si O O O Si Si O O Si O O Si O O O O Si O Si Si O O Si O O O O O O O O Si O O O Si O O O O Si Si Si Si O Si Si O O O O O Si O O Hf O O Hf O Hf Hf O O O Hf Hf O O Hf O Hf O Hf O O O Hf O Hf O O O O O Hf O O O O O O O O O O O O O O O O Hf O O Hf Hf O O O Hf O O Hf Hf O O O Hf O O Hf Hf O Hf Hf Hf La O O La O O La O O La Ac Ac O O La La O O O O", "tags": "11001001010010001110111011101010100111100110100101100101011000010011101021212121212121112222221211111221222211121111211111121122221122221221212211111111111111111111", "positions_angstrom": [[2.943, 2.107, 8.322], [4.244, 8.3, 9.65], [0.344, 5.976, 5.94], [9.718, 9.804, 5.129], [5.048, 2.157, 9.81], [4.152, 6.838, 7.627], [7.251, 0.693, 5.013], [1.18, 2.308, 10.233], [0.529, 8.757, 7.248], [5.564, 0.785, 10.407], [0.458, 9.596, 8.62], [3.5, 6.407, 6.2], [6.362, 2.953, 12.063], [6.832, 5.11, 6.49], [0.654, 3.058, 7.672], [5.507, 4.121, 6.359], [6.597, 10.411, 9.494], [9.692, 8.917, 11.22], [7.942, 5.421, 8.944], [6.113, 8.684, 7.633], [3.118, 8.491, 12.023], [4.095, 3.111, 8.942], [8.277, 4.738, 10.386], [4.323, 5.068, 5.743], [2.962, 5.284, 16.514], [7.812, 6.912, 12.381], [6.395, 9.978, 16.221], [5.189, 3.599, 7.867], [1.364, 2.012, 8.651], [5.562, 2.706, 5.487], [8.724, 5.851, 11.465], [8.28, 10.356, 7.216], [6.456, 1.372, 11.632], [6.818, 10.139, 7.9], [4.544, 0.043, 5.097], [3.21, 9.22, 10.577], [7.536, 1.634, 14.304], [4.167, 0.044, 10.855], [9.731, 9.137, 9.572], [5.759, 1.071, 5.65], [3.595, 9.379, 7.247], [4.9, 3.41, 12.585], [6.934, 3.972, 10.927], [9.48, 6.137, 6.87], [6.139, 0.823, 14.096], [8.721, 3.647, 7.221], [3.735, 7.748, 5.238], [1.857, 9.415, 9.654], [0.486, 8.895, 5.613], [1.23, 4.493, 11.841], [8.238, 8.39, 11.776], [1.92, 6.02, 6.418], [4.563, 8.34, 8.051], [10.358, 2.413, 12.517], [1.916, 9.595, 5.169], [3.54, 4.332, 9.78], [0.292, 7.362, 5.044], [5.449, 10.074, 14.912], [10.242, 0.888, 13.063], [8.717, 0.44, 5.745], [3.476, 9.358, 5.619], [0.119, 4.393, 5.462], [10.071, 3.192, 6.456], [0.354, 3.304, 11.221], [9.642, 1.796, 5.743], [0.574, 0.648, 8.244], [8.454, 6.581, 13.863], [0.303, 7.889, 11.698], [8.894, 0.757, 14.056], [8.234, 5.179, 7.357], [9.961, 10.408, 11.824], [5.866, 0.78, 7.246], [6.575, 5.896, 22.46], [5.373, 8.615, 14.235], [4.826, 7.01, 22.169], [4.86, 4.879, 19.82], [6.574, 4.523, 23.932], [4.792, 9.623, 19.851], [1.328, 3.232, 23.56], [1.175, 8.341, 17.891], [3.077, 4.524, 23.931], [4.736, 0.136, 18.204], [8.326, 8.483, 23.556], [4.744, 4.474, 16.668], [1.329, 9.738, 21.973], [0.098, 5.176, 15.312], [8.439, 4.53, 19.804], [9.89, 8.481, 19.785], [3.075, 5.896, 22.458], [3.076, 9.773, 23.932], [10.076, 0.65, 22.456], [10.076, 4.526, 23.933], [3.076, 2.082, 23.987], [6.576, 7.332, 23.985], [1.232, 4.545, 19.876], [1.328, 4.487, 21.976], [1.181, 4.149, 16.583], [0.947, 0.45, 18.09], [3.773, 7.922, 16.29], [10.136, 0.456, 20.339], [4.973, 3.441, 18.485], [8.324, 4.488, 21.977], [8.326, 3.232, 23.56], [10.081, 5.809, 20.286], [10.076, 2.084, 23.984], [3.075, 7.332, 23.983], [4.826, 1.761, 22.17], [10.076, 7.335, 23.984], [6.599, 8.569, 19.254], [6.296, 5.401, 15.953], [6.662, 5.492, 20.329], [8.324, 9.737, 21.972], [9.071, 8.066, 16.897], [3.018, 5.518, 20.311], [8.508, 5.666, 18.118], [2.967, 0.309, 20.258], [8.326, 7.012, 22.169], [10.171, 3.274, 20.073], [1.958, 3.285, 18.52], [8.19, 9.701, 19.865], [7.97, 2.832, 18.942], [6.551, 0.406, 20.349], [3.319, 8.13, 14.173], [6.576, 0.647, 22.46], [4.758, 6.127, 18.253], [3.243, 8.345, 19.405], [10.075, 9.776, 23.926], [1.327, 8.483, 23.556], [4.826, 9.734, 21.975], [1.328, 1.764, 22.169], [9.99, 7.08, 18.365], [1.278, 9.662, 19.694], [4.827, 4.485, 21.974], [6.577, 2.082, 23.986], [6.577, 9.774, 23.931], [4.826, 8.48, 23.558], [10.06, 3.071, 17.115], [8.326, 1.763, 22.168], [3.076, 0.647, 22.46], [9.87, 1.835, 18.68], [1.326, 7.012, 22.168], [2.883, 7.092, 17.766], [10.075, 5.898, 22.46], [4.827, 3.231, 23.558], [0.56, 6.31, 13.197], [8.562, 0.297, 18.219], [4.666, 2.648, 15.95], [0.141, 9.599, 15.908], [2.046, 2.641, 15.666], [1.377, 8.226, 14.736], [3.309, 1.984, 13.914], [7.455, 2.967, 13.33], [3.118, 6.294, 13.6], [3.044, 1.465, 17.554], [6.57, 7.682, 16.887], [4.202, 5.783, 11.469], [1.086, 5.764, 18.161], [6.275, 6.576, 12.152], [8.398, 4.601, 15.39], [6.556, 1.491, 17.654], [7.67, 2.31, 15.756], [3.854, 0.014, 15.02], [0.994, 0.532, 14.006], [9.535, 3.724, 10.349]]}, "structure_after_r2SCAN": {"cell_angstrom": [10.5, 10.5, 29.0], "elements": "O O Si O O O O O O Si Si Si Si O O Si O Si O O O Si Si O O Si O O Si O O O O Si O Si Si O O Si O O O O O O O O Si O O O Si O O O O Si Si Si Si O Si Si O O O O O Si O O Hf O O Hf O Hf Hf O O O Hf Hf O O Hf O Hf O Hf O O O Hf O Hf O O O O O Hf O O O O O O O O O O O O O O O O Hf O O Hf Hf O O O Hf O O Hf Hf O O O Hf O O Hf Hf O Hf Hf Hf La O O La O O La O O La Ac Ac O O La La O O O O", "tags": "11001001010010001110111011101010100111100110100101100101011000010011101021212121212121112222221211111221222211121111211111121122221122221221212211111111111111111111", "positions_angstrom": [[2.941, 2.037, 8.269], [4.222, 8.323, 9.64], [0.344, 5.976, 5.94], [9.718, 9.804, 5.129], [5.007, 2.163, 9.783], [4.152, 6.838, 7.627], [7.251, 0.693, 5.013], [1.168, 2.313, 10.215], [0.529, 8.757, 7.248], [5.554, 0.8, 10.37], [0.458, 9.596, 8.62], [3.5, 6.407, 6.2], [6.285, 3.022, 11.918], [6.832, 5.11, 6.49], [0.654, 3.058, 7.672], [5.507, 4.121, 6.359], [6.59, 10.409, 9.487], [9.498, 9.004, 11.123], [7.941, 5.508, 8.918], [6.113, 8.684, 7.633], [2.992, 8.564, 11.959], [4.052, 3.088, 8.884], [8.264, 4.813, 10.348], [4.323, 5.068, 5.743], [2.664, 5.369, 16.249], [7.627, 6.985, 12.307], [6.094, 10.11, 16.035], [5.189, 3.599, 7.867], [1.367, 2.002, 8.63], [5.562, 2.706, 5.487], [8.638, 5.898, 11.491], [8.28, 10.356, 7.216], [6.48, 1.438, 11.536], [6.818, 10.139, 7.9], [4.544, 0.043, 5.097], [3.185, 9.263, 10.53], [7.329, 1.696, 14.161], [4.156, 0.067, 10.839], [9.674, 9.126, 9.483], [5.759, 1.071, 5.65], [3.595, 9.379, 7.247], [4.798, 3.449, 12.392], [6.928, 3.999, 10.799], [9.48, 6.137, 6.87], [5.939, 0.891, 13.878], [8.721, 3.647, 7.221], [3.735, 7.748, 5.238], [1.83, 9.421, 9.626], [0.486, 8.895, 5.613], [1.26, 4.48, 11.821], [8.046, 8.437, 11.628], [1.92, 6.02, 6.418], [4.563, 8.34, 8.051], [10.201, 2.5, 12.401], [1.916, 9.595, 5.169], [3.402, 4.295, 9.66], [0.292, 7.362, 5.044], [5.211, 10.169, 14.688], [10.019, 0.964, 12.883], [8.717, 0.44, 5.745], [3.476, 9.358, 5.619], [0.119, 4.393, 5.462], [10.071, 3.192, 6.456], [0.335, 3.358, 11.147], [9.642, 1.796, 5.743], [0.574, 0.648, 8.244], [8.168, 6.75, 13.832], [0.13, 8.073, 11.726], [8.696, 0.83, 13.911], [8.234, 5.179, 7.357], [9.663, 10.553, 11.614], [5.866, 0.78, 7.246], [6.23, 5.964, 22.158], [5.194, 8.663, 14.105], [4.481, 7.077, 21.867], [4.53, 4.95, 19.523], [6.229, 4.591, 23.63], [4.466, 9.656, 19.547], [0.982, 3.3, 23.258], [0.882, 8.398, 17.698], [2.732, 4.591, 23.629], [4.348, 0.197, 17.937], [7.981, 8.55, 23.254], [4.422, 4.513, 16.407], [0.984, 9.806, 21.672], [-0.188, 5.247, 15.077], [8.107, 4.625, 19.499], [9.532, 8.56, 19.521], [2.73, 5.964, 22.156], [2.73, 9.841, 23.63], [9.731, 0.717, 22.154], [9.731, 4.594, 23.631], [2.731, 2.15, 23.685], [6.231, 7.4, 23.683], [0.903, 4.612, 19.568], [0.982, 4.555, 21.674], [0.91, 4.216, 16.302], [0.592, 0.512, 17.784], [3.546, 8.03, 16.128], [9.817, 0.55, 20.049], [4.637, 3.488, 18.237], [7.979, 4.555, 21.676], [7.981, 3.3, 23.258], [9.75, 5.894, 19.994], [9.731, 2.152, 23.682], [2.73, 7.4, 23.681], [4.481, 1.829, 21.868], [9.731, 7.403, 23.682], [6.258, 8.645, 18.945], [5.955, 5.399, 15.655], [6.332, 5.559, 20.041], [7.979, 9.805, 21.67], [8.776, 8.164, 16.661], [2.68, 5.584, 20.018], [8.218, 5.719, 17.794], [2.609, 0.363, 19.978], [7.98, 7.08, 21.867], [9.835, 3.364, 19.771], [1.664, 3.351, 18.242], [7.832, 9.754, 19.552], [7.655, 2.938, 18.641], [6.214, 0.485, 20.054], [3.096, 8.216, 14.035], [6.23, 0.714, 22.158], [4.462, 6.17, 17.965], [2.967, 8.358, 19.173], [9.73, 9.843, 23.624], [0.982, 8.55, 23.254], [4.48, 9.802, 21.673], [0.982, 1.832, 21.867], [9.683, 7.164, 18.098], [0.93, 9.752, 19.411], [4.482, 4.553, 21.672], [6.232, 2.15, 23.684], [6.232, 9.841, 23.629], [4.481, 8.548, 23.257], [9.794, 3.139, 16.829], [7.981, 1.831, 21.867], [2.73, 0.715, 22.158], [9.523, 1.915, 18.386], [0.98, 7.08, 21.866], [2.589, 7.146, 17.521], [9.73, 5.966, 22.158], [4.482, 3.299, 23.256], [0.402, 6.358, 13.074], [8.225, 0.381, 17.955], [4.389, 2.678, 15.71], [-0.194, 9.659, 15.641], [1.792, 2.763, 15.328], [1.158, 8.242, 14.629], [3.102, 2.078, 13.592], [7.311, 3.068, 13.237], [2.925, 6.373, 13.498], [2.688, 1.509, 17.222], [6.27, 7.732, 16.467], [4.015, 5.808, 11.351], [0.761, 5.819, 17.87], [6.121, 6.592, 12.002], [8.118, 4.644, 15.268], [6.183, 1.564, 17.458], [7.418, 2.332, 15.626], [3.609, 0.074, 14.706], [0.767, 0.517, 13.782], [9.579, 3.878, 10.248]]}, "run_times": ["melt and quench of 2 cells with the learned potential PET-MAD, 64 runs (164 atoms): 1,995 to 6,386 s each on 4 vCPUs (AMD EPYC, Intel Xeon).", "r²SCAN relaxation, 128 runs (164 atoms): 280 to 3,078 s each on 16 vCPUs (AMD EPYC, Intel Xeon).", "HSE06 single point, 4 runs (164 atoms): 790 to 1,304 s each on 16 vCPUs (AMD EPYC, Intel Xeon)."]}